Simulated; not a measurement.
{"property": "binding energies and charge levels of a defect pair", "host": "silicon", "formula": "Si", "space_group": "Fd-3m", "defect": "Al on a site of Si next to an interstitial O", "symbol": "Al_Si–O_i", "method": "The defects' values and the gaps are calculated by DFT, and not measured. The main ones are the hybrid HSE06's, with r²SCAN's beside them where those were obtained. The program is the DFT code, a plane-wave PAW code, at 420 eV, with one mean-value k-point in each supercell. In every functional the cell is held at r²SCAN's lattice, and the host's sites and the distances between them are r²SCAN's. At each charge r²SCAN relaxed many starts in the small cell (sites, bonds made or broken, spins and random moves), and the best of those in the main cell. HSE06 then relaxed the best few at the charges that might be stable, with further starts where a carrier might settle on one atom. In the main cell the lowest states' energies add r²SCAN's change from that k-point to a 2×2×2 mesh. Charged cells have Kumagai and Oba's correction (Phys. Rev. B 89, 195205), by our own code, with the static permittivity. Band edges are the perfect crystal's in the same functional, a hybrid's from a coarse mesh plus r²SCAN's change to a fine one, and they aren't shifted to the measured gap. As a check of the size, r²SCAN's lowest structures were relaxed again in the large cell. There is no spin–orbit coupling, dispersion term or vibrational energy. Each run's spin is collinear and fixed. Open shells with no net spin were tried only on dangling bonds in a covalent crystal, or where some moments had turned over by themselves. Holes on separate anions were mostly tried only with parallel spins, so their net spin is undecided.", "known_error": "Against 60 measured levels of pairs, most of them in Si and none a deep one in an oxide, this method's HSE06 missed by 0.09 eV on average and by at most 0.42, so close levels or spins may be in the wrong order, and 14 of the 60 came out metastable or at or beyond a band's edge. Against 18 measured binding energies HSE06 missed by 0.21 eV on average and by at most 0.74, nearly always binding too strongly. Other functionals' values weren't checked against measurements. Levels in wide-gap oxides and nitrides are probably less sure, since they move with the share of exact exchange. The large cell moved about 95% of r²SCAN's levels and bindings by 0.09 eV or less, though it tends to move a layered host's further. Searching 61 defects again, with three times the random moves, found a lower state in HSE06 for 5 of them, by 0.2 to 0.5 eV, and at 7 of 183 stable charges.", "definitions": "The two parts are nearest neighbours of their kinds of site, and an interstitial lies beside its partner or on an atom beside it. A binding energy is the separate parts' energy less the pair's, so it's positive where they attract. At a fixed charge the parts share it in the cheapest way that their counted states allow, which may leave a hole (h⁺) or an electron (e⁻) to the crystal. At a given Fermi level each has its own stable charge, and electrons come and go at that level. A neutral defect is the lowest of its neutral state and its charged ones with their carriers given to the crystal, at the band's edge or self-trapped. Each charge has the lowest sites, shape and spin that were found for it, so a level may join states on unlike sites. Levels are thermodynamic. Stable charges, structures and unlabelled values are HSE06's. A level at or just beyond an edge is of a localised state, and may lie inside the real gap, above all where HSE06's is too narrow. Another functional's values are for the same charges, from its own valence band, and may lie outside its own gap. They're left out where no such state was obtained in it, or its lowest isn't counted. A state isn't counted if a carrier has over 30% of its weight spread on the far half of the atoms, so shallow, hydrogen-like levels are missing, and such a donor or acceptor shows as charged across the gap. Nor is one in which the host breaks down at an extreme charge, by joining its anions with more holes than the parts bring or by further atoms leaving their sites, though most that have a milder charge's shape do count, as do most pairs with v_O at +2. Such states weren't searched in full. A state's energy is its cell's less the perfect cell's, with its electrons exchanged at the valence band's top and no reservoir for its atoms. Its nearest atoms are in Å from its middle. An atom's moment is the spin in its share of the cell, which can be a neighbour's dangling bond's. A small v is a vacancy.", "notes_with_values_in_HSE06_unless_they_name_another_method": [], "band_gap_eV": {"HSE06": 1.14, "r2SCAN": 0.77}, "binding_energies": {"at_fixed_charge": [{"reaction": "Al_Si(-1) + O_i(0) + 2 h⁺ → Al_Si–O_i(+1)", "binding_eV": {"HSE06": 0.52}}, {"reaction": "Al_Si(-1) + O_i(0) → Al_Si–O_i(-1)", "binding_eV": {"HSE06": 0.02, "r2SCAN": 0.08, "r2SCAN_in_the_large_cell": 0.08}}], "by_fermi_level_in_HSE06": [{"fermi_level": "the valence band's top", "reaction": "Al_Si(-1) + O_i(0) → Al_Si–O_i(+1) + 2 e⁻", "binding_eV": {"HSE06": 0.52}}, {"fermi_level": "mid-gap", "reaction": "Al_Si(-1) + O_i(0) → Al_Si–O_i(-1)", "binding_eV": {"HSE06": 0.02}}, {"fermi_level": "the conduction band's bottom", "reaction": "Al_Si(-1) + O_i(0) → Al_Si–O_i(-1)", "binding_eV": {"HSE06": 0.02}}], "between_neutral_defects_in_HSE06": {"binding_eV": {"HSE06": 0.21}, "with_their_carriers_in_the_crystal": ["Al_Si(-1)"]}}, "stable_charges_in_HSE06": [1, -1], "charge_transition_levels": [{"transition": "(+1/-1)", "above_valence_band_eV": {"HSE06": 0.25, "r2SCAN": -0.02, "r2SCAN_in_the_large_cell": -0.02}, "below_conduction_band_in_HSE06_eV": 0.89}], "levels_of_metastable_charges_between": [{"transition": "(+1/0)", "above_valence_band_eV": {"HSE06": 0.31, "r2SCAN": -0.15, "r2SCAN_in_the_large_cell": -0.11}, "below_conduction_band_in_HSE06_eV": 0.84}, {"transition": "(0/-1)", "above_valence_band_eV": {"HSE06": 0.19, "r2SCAN": 0.12, "r2SCAN_in_the_large_cell": 0.07}, "below_conduction_band_in_HSE06_eV": 0.95}], "parts_alone": {"Al_Si": {"stable_charges_in_HSE06": [-1], "charge_transition_levels": []}, "O_i": {"stable_charges_in_HSE06": [0], "charge_transition_levels": []}}, "states": [{"method": "HSE06, with r²SCAN's change to the finer mesh in its energy", "charge": 1, "stable_for_fermi_levels_eV": [0.0, 0.25], "net_spin_μB": 0, "structure": "One O lies between the sites, with 1 Al at 1.80 Å and 2 Si at 1.81 Å. One Al lies 0.67 Å from a 4-fold site of Si, with 1 O at 1.80 Å and 4 Si at 2.35 to 2.89 Å. Those two atoms are 1.80 Å apart.", "energy_eV": {"HSE06": -467.936}, "of_which_Kumagai_Oba_correction_eV": 0.121, "nearest_atoms": ["O 0.00 0.00 -0.90", "Al 0.00 0.00 0.90", "Si -1.23 1.23 -1.41", "Si 1.22 -1.22 -1.41", "Si -1.54 -1.54 1.78", "Si 1.54 1.54 1.78", "Si 0.07 2.77 -2.58", "Si -2.77 -0.07 -2.58", "Si 2.77 0.07 -2.58", "Si -0.07 -2.76 -2.58"], "next_state_found": {"method": "HSE06", "higher_by_eV": {"HSE06": 0.32}, "net_spin_μB": 0, "structure": "One Al lies 0.46 Å from a 4-fold site of Si, with 1 O at 1.95 Å and 4 Si at 2.38 to 2.66 Å. One O lies between the sites, with 2 Si at 1.70 to 1.77 Å and 1 Al at 1.95 Å. Those two atoms are 1.95 Å apart. Of the host's other atoms, these have drawn apart: Si–Si from 2.36 to 3.13 Å."}}, {"method": "HSE06, with r²SCAN's change to the finer mesh in its energy", "charge": 0, "stable_for_fermi_levels_eV": null, "net_spin_μB": 1, "structure": "One O lies between the sites, with 1 Si at 1.61 Å and 1 Al at 1.69 Å. One Al lies 0.44 Å from a 4-fold site of Si, with 1 O at 1.69 Å and 3 Si at 2.39 to 2.56 Å. Those two atoms are 1.69 Å apart. Its largest moments, in μB, are 0.32 on Si and 0.14 on Al.", "energy_eV": {"HSE06": -467.628}, "of_which_Kumagai_Oba_correction_eV": 0}, {"method": "HSE06, with r²SCAN's change to the finer mesh in its energy", "charge": -1, "stable_for_fermi_levels_eV": [0.25, 1.14], "net_spin_μB": 0, "structure": "One Al lies 0.44 Å from a 4-fold site of Si, with 1 O at 1.69 Å and 3 Si at 2.40 Å. One O lies between the sites, with 1 Si at 1.59 Å and 1 Al at 1.69 Å. Those two atoms are 1.69 Å apart.", "energy_eV": {"HSE06": -467.438}, "of_which_Kumagai_Oba_correction_eV": 0.092, "nearest_atoms": ["Al -0.39 0.42 0.63", "O 0.39 -0.42 -0.63", "Si 1.45 -1.42 -1.25", "Si -1.65 1.69 -0.96", "Si 1.28 1.61 1.87", "Si -1.59 -1.24 1.88", "Si -0.08 -2.70 -2.45", "Si 2.73 0.12 -2.44"], "next_state_found": {"method": "HSE06, with r²SCAN's change to the finer mesh in its energy", "higher_by_eV": {"HSE06": 0.18}, "net_spin_μB": 0, "structure": "One Al lies on a 4-fold site of Si, with 4 Si at 2.40 to 2.42 Å. One O lies between the sites, with 2 Si at 1.61 to 1.64 Å. Those two atoms are 3.43 Å apart. Of the host's other atoms, these have drawn apart: Si–Si from 2.36 to 3.14 Å."}}], "search": {"charges_tried": [-3, -2, -1, 0, 1, 2, 3], "r2SCAN_relaxations_in_the_small_cell": 394, "r2SCAN_relaxations_in_the_main_cell": 21, "HSE06_relaxations": 8}, "host_crystal": {"lattice": "relaxed in r²SCAN", "primitive_cell_Å": ["0.0000 2.7221 -2.7221", "-2.7221 -2.7221 0.0000", "0.0000 2.7221 2.7221"], "atoms_Å": ["Si -2.0415 0.6805 -2.0416", "Si -0.6805 2.0416 2.0416"], "static_permittivity_in_r2SCAN_xx_yy_zz": [11.7, 11.7, 11.7], "supercells": {"small": {"atoms": 64, "nearest_image_Å": 10.9}, "main": {"atoms": 216, "nearest_image_Å": 16.3, "matrix": [[-3, -6, -3], [-3, 0, 3], [-3, 0, -3]], "k_point": [0.23, -0.23, -0.25]}, "large": {"atoms": 512, "nearest_image_Å": 21.8}}}, "run_times": ["search of many r²SCAN relaxations, four at a time, in the small cell, 12 runs (64 to 65 atoms): 233 to 1,427 s each on 16 vCPUs (AMD EPYC, Intel Xeon).", "r²SCAN relaxation, in the main cell, 22 runs: 70 to 572 s each on 8 vCPUs (AMD EPYC, Intel Xeon).", "HSE06 band edges, in the primitive cell (2 atoms): 7 s on 32 vCPUs (AMD EPYC).", "r²SCAN band edges, in the primitive cell, 2 runs (2 atoms): 6 to 14 s each on 32 vCPUs (AMD EPYC).", "HSE06 relaxation, in the main cell, 9 runs: 7 to 29 s each on one H100.", "r²SCAN single point, in the main cell on 2×2×2 k-points, 12 runs: 87 to 280 s each on 16 vCPUs (AMD EPYC).", "r²SCAN single point, in the main cell, 5 runs: 67 to 138 s each on 8 vCPUs (AMD EPYC).", "r²SCAN relaxation, in the large cell: 113 s on 32 vCPUs (AMD EPYC).", "r²SCAN relaxation, in the large cell, 3 runs: 10 to 21 s each on one H100."]}